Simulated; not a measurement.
{"formula": "LaTaNbRu2", "space_group": "I-4m2", "property": "electric field gradients and quadrupole couplings", "method": {"name": "r²SCAN", "program": "dft", "known_error": "In our tests on 74 crystals, 83 quadrupole couplings of various elements lay typically 10% from the measured ones, and within 25% four times in five, though small ones can be far off."}, "notes": ["The gradients are for atoms at rest. Vzz is the tensor's principal value of largest size. A coupling is the size of eQVzz/h, for the isotope's tabulated quadrupole moment Q (Stone, IAEA, INDC(NDS)-0833, 2021).", "Spin–orbit coupling is left out, which can move the gradients at and beside Ta. In our tests it moved some heavy elements' by next to nothing, and Bi's in Bi₂Se₃ by over half."], "caution": "Some of these results are doubtful; see the notes after them.", "structure": {"cell": {"a": 4.4, "c": 10.779}, "sites": [["La", "2a", 0, 0, 0], ["Ta", "2c", 0, 0.5, 0.25], ["Nb", "2d", 0, 0.5, 0.75], ["Ru", "4e", 0, 0, 0.3748]], "relaxed_in": "r²SCAN", "starting_structure": "a calculated one from the Alexandria database"}, "values": {"sites": {"La": {"Vzz_1e21_V_per_m2": 4.59, "asymmetry": 0.0, "isotope": "139La", "quadrupole_coupling_size_MHz": 22.8, "highest_NQR_line_MHz": 4.9}, "Ta": {"Vzz_1e21_V_per_m2": 26.7, "asymmetry": 0.0, "isotope": "181Ta", "quadrupole_coupling_size_MHz": 2050, "highest_NQR_line_MHz": 439}, "Nb": {"Vzz_1e21_V_per_m2": 10.5, "asymmetry": 0.0, "Vzz_axis": "along c", "isotope": "93Nb", "quadrupole_coupling_size_MHz": 81.3, "highest_NQR_line_MHz": 13.5}, "Ru": {"Vzz_1e21_V_per_m2": -9.71, "asymmetry": 0.09, "isotope": "101Ru", "quadrupole_coupling_size_MHz": 108, "highest_NQR_line_MHz": 32.4}}}, "ground_state": {"method": "r²SCAN", "program": "dft", "energy_above_hull_meV_per_atom": 86, "magnetic_order": "none"}, "notes_on_the_results": {"notes": ["By Löwdin's projections, Nb's d orbitals hold 4.21 electrons, and dxy + dx²−y² − (dxz + dyz)/2 − dz² is 0.00, with z along the axis of Vzz. These counts move charge from anions to cations, so they compare only between sites with like neighbours, and to about 0.03 electron. A positive imbalance makes Vzz more positive, but uneven p orbitals, which aren't counted, often outweigh it.", "At La, Ta and Ru, a coarser mesh of k-points may change the gradient by up to a quarter, or by 0.04 × 10²¹ V/m² where it is small."]}, "run_times": {"this_property": ["r²SCAN single point with electric field gradients, 2 runs (5 atoms): 42 s (1,944 k-points) and 81 s (4,000 k-points) on 4 vCPUs (Intel Xeon).", "r²SCAN single point (5 atoms, 864 k-points): 33 s on 4 vCPUs (Intel Xeon).", "Together these used 10 vCPU-minutes."]}}